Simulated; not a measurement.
{"formula": "BaPt(AsO4)2", "space_group": "P-3", "property": "elastic stiffness", "method": {"name": "r²SCAN, from the stresses under strains of about 1% with the atoms relaxed, at 0 K", "program": "dft", "known_error": "In our tests of r²SCAN on semiconductors and insulators without moments, the bulk modulus was typically 6% from the measured one (167 crystals), and the shear modulus 4%, mostly too high (57)."}, "notes": ["The constants are the independent ones, in Voigt's notation, with x along a and y in the plane of a and b.", "The first three moduli are a polycrystal's, as Hill's means of Reuss's and Voigt's bounds, and they give the sound speeds and the Debye temperature. The hydrostatic bulk modulus is a single crystal's, in the limit of zero pressure. The minimum conductivity is Cahill's estimate of what vibrations alone would carry in the same solid fully disordered, at high temperature, and isn't the crystal's.", "An elastically stable crystal can still have unstable vibrations.", "The values leave out spin–orbit coupling.", "The remaining notes are on the crystal's structure and ground state.", "In our tests on compounds of Rh, Ir, Pd, Pt or Au with oxygen or a halogen, the gap in r²SCAN was typically 30 to 50% narrower than HSE06's, which may itself be too wide."], "values": {"bulk_modulus_GPa": 57.4, "shear_modulus_GPa": 36.0, "young_modulus_GPa": 89.4, "poisson_ratio": 0.24, "elastically_stable": true, "elastic_constants_GPa": {"C11": 114, "C12": 36.3, "C13": 38.6, "C33": 72.6, "C44": 43.9, "C14": 7.5, "C15": -3.1}, "density_g_per_cm3": 6.02, "hydrostatic_bulk_modulus_GPa": 56.2, "bulk_modulus_bounds_GPa": [56.2, 58.6], "shear_modulus_bounds_GPa": [34.3, 37.7], "universal_anisotropy_index": 0.54, "bulk_over_shear_modulus": 1.59, "young_moduli_along_x_y_z_GPa": [88.5, 88.5, 52.7], "linear_compressibilities_along_x_y_z_per_TPa": [4.29, 4.29, 9.21], "longitudinal_sound_speed_km_per_s": 4.18, "transverse_sound_speed_km_per_s": 2.45, "mean_sound_speed_km_per_s": 2.71, "debye_temperature_K": 335, "minimum_lattice_thermal_conductivity_W_per_m_K": 0.87}, "structure": {"cell": {"a": 4.941, "c": 7.956}, "sites": [["Ba", "1a", 0, 0, 0], ["Pt", "1b", 0, 0, 0.5], ["As", "2d", "1/3", "2/3", 0.2858], ["O", "2d", "1/3", "2/3", 0.0766], ["O", "6g", 0.0133, 0.3212, 0.3432]], "relaxed_in": "r²SCAN", "starting_structure": "a calculated one from the Alexandria database"}, "ground_state": {"method": "r²SCAN", "program": "dft", "energy_above_hull_meV_per_atom": 26, "magnetic_order": "none"}, "run_times": {"this_property": ["r²SCAN relaxation in a fixed cell for the elastic constants, 5 runs (12 atoms, 150 k-points): from 10 s (3 steps) to 34 s (5 steps) on 16 vCPUs (Intel Xeon), summing to 2.2 min."]}}